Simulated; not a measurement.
{"formula": "CaYCuTe3", "space_group": "P2_1/m", "property": "electric field gradients and quadrupole couplings", "method": {"name": "r²SCAN+rVV10", "program": "dft", "known_error": "In our tests on 74 crystals, 83 quadrupole couplings of various elements lay typically 10% from the measured ones, and within 25% four times in five, though small ones can be far off."}, "notes": ["The gradients are for atoms at rest. Vzz is the tensor's principal value of largest size. A coupling is the size of eQVzz/h, for the isotope's tabulated quadrupole moment Q (Stone, IAEA, INDC(NDS)-0833, 2021). A site's number counts its element's sites in the structure's order.", "Spin–orbit coupling is left out, which can move the gradients at and beside Te. In our tests it moved some heavy elements' by next to nothing, and Bi's in Bi₂Se₃ by over half.", "The remaining notes are on the crystal's structure and ground state.", "r²SCAN+rVV10 puts Cu's and Ag's filled d levels too high, so such a compound's gap is typically 0.6 to 1.1 eV too narrow, and can close."], "values": {"sites": {"Ca": {"Vzz_1e21_V_per_m2": -1.31, "asymmetry": 0.52, "isotope": "43Ca", "quadrupole_coupling_size_MHz": 1.29, "highest_NQR_line_MHz": 0.268}, "Y": {"Vzz_1e21_V_per_m2": -0.76, "asymmetry": 0.46}, "Cu": {"Vzz_1e21_V_per_m2": 0.39, "asymmetry": 0.73, "Vzz_axis": "towards a neighbouring Te", "isotope": "63Cu", "quadrupole_coupling_size_MHz": 2.06, "highest_NQR_line_MHz": 1.12}, "Te1": {"Vzz_1e21_V_per_m2": 11.4, "asymmetry": 0.02}, "Te2": {"Vzz_1e21_V_per_m2": -2.97, "asymmetry": 0.72}, "Te3": {"Vzz_1e21_V_per_m2": -16.4, "asymmetry": 0.74}}}, "structure": {"cell": {"a": 8.533, "b": 4.222, "c": 9.896, "beta": 102.46}, "sites": [["Ca", "2e", 0.1953, 0.25, 0.2737], ["Y", "2e", 0.6775, 0.25, 0.1677], ["Cu", "2e", 0.073, 0.25, 0.579], ["Te", "2e", 0.0748, 0.25, 0.8493], ["Te", "2e", 0.5844, 0.25, 0.8435], ["Te", "2e", 0.7567, 0.25, 0.4793]], "relaxed_in": "r²SCAN+rVV10", "starting_structure": "a calculated one from the Alexandria database"}, "ground_state": {"method": "r²SCAN+rVV10", "program": "dft", "energy_above_hull_meV_per_atom": 18, "magnetic_order": "none"}, "notes_on_the_results": {"notes": ["By Löwdin's projections, Cu's d orbitals hold 9.83 electrons, and dxy + dx²−y² − (dxz + dyz)/2 − dz² is +0.01, with z along the axis of Vzz. These counts move charge from anions to cations, so they compare only between sites with like neighbours, and to about 0.03 electron. A positive imbalance makes Vzz more positive, but uneven p orbitals, which aren't counted, often outweigh it."]}, "run_times": {"this_property": ["r²SCAN+rVV10 single point with electric field gradients (12 atoms, 120 k-points): 14 s on 16 vCPUs (AMD EPYC).", "r²SCAN+rVV10 single point (12 atoms, 120 k-points): 14 s on 16 vCPUs (AMD EPYC).", "Together these used 7.5 vCPU-minutes."]}}